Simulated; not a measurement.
{"formula": "Sr3Cu2Sc2O5S2", "space_group": "I4/mmm", "property": "relaxed structure and ground state", "method": {"name": "r²SCANh", "program": "dft", "in_general": "The crystal is relaxed with density functional theory in a plane-wave PAW code, using r²SCANh, a hybrid of r²SCAN with a tenth of exact exchange, with spin. DFT starts from a learned potential's guess (PET-MAD or PET-OMat) where that lies near the starting structure, and from the starting structure too where the guess goes far. A few collinear magnetic orders are tried wherever a moment survives, and the relaxation keeps the starting symmetry unless such an order lowers it. All this is at 0 K, for perfectly ordered crystals, without zero-point energy, spin–orbit coupling, a Hubbard U or long-range dispersion forces. Here r²SCAN relaxes each crystal first and searches its magnetic orders. r²SCANh then relaxes it again on a coarser k-mesh, and its energy is corrected to the usual mesh by the change that r²SCAN shows between the two. That leaves an error of about 2 meV per atom in an insulator, and up to 20 in a metal. Where both functionals give a crystal no moments and a gap of over 0.15 eV, and r²SCAN shows that the coarser mesh displaces its structure, that is corrected in the same way."}, "values": {"volume_Å3_per_atom": 15.29, "density_g_per_cm3": 4.84, "formation_energy_eV_per_atom": -2.688, "band_gap_eV": 3.02, "least_direct_gap_eV": 3.02, "magnetic_order": "none"}, "structure": {"cell": {"a": 4.063, "c": 25.924}, "sites": [["Sr", "2a", 0, 0, 0], ["Sr", "4e", 0, 0, 0.1442], ["Cu", "4d", 0, 0.5, 0.25], ["Sc", "4e", 0, 0, 0.4238], ["O", "2b", 0, 0, 0.5], ["O", "8g", 0, 0.5, 0.0862], ["S", "4e", 0, 0, 0.3013]], "relaxed_in": "r²SCANh", "starting_structure": "a measured one from the Crystallography Open Database", "before_relaxation": {"space_group": "I4/mmm", "cell": {"a": 4.076, "c": 25.985}, "sites": [["Sr", "2a", 0, 0, 0], ["Sr", "4e", 0, 0, 0.1431], ["Cu", "4d", 0, 0.5, 0.25], ["Sc", "4e", 0, 0, 0.427], ["O", "2b", 0, 0, 0.5], ["O", "8g", 0, 0.5, 0.087], ["S", "4e", 0, 0, 0.305]]}}, "measured": ["Measured at an unlisted temperature: a = 4.076 Å and c = 25.985 Å (Otzschi et al., Journal of Low Temperature Physics 117, 729, 1999; COD 1521707). The relaxed volume is 0.9% smaller. In the measured cell, the relaxed fractional coordinates put every atom within 0.10 Å of its measured place."], "notes_on_the_results": {"notes": ["Relaxed Sr₃Cu₂Sc₂O₅S₂: space group I4/mmm, 14 atoms in the primitive cell, 15.29 Å³ per atom, 4.84 g/cm³", "Neighbours: Sr1 has 12 O (4 at 2.87 and 8 at 3.02 Å) [SrO₁₂ cuboctahedron]. Sr2 has 4 O at 2.53 Å and 4 S at 3.20 Å. Cu has 4 S at 2.43 Å and 4 Cu at 2.87 Å [CuS₄ tetrahedron, angles 107 to 114°]. Sc has 5 O (1 at 1.98 and 4 at 2.05 Å) and 1 S at 3.18 Å [ScO₅ square pyramid]. O1 has 2 Sc at 1.98 Å (180° apart) and 4 Sr at 2.87 Å. O2 has 2 Sc at 2.05 Å (165° apart) and 4 Sr (2 at 2.53 and 2 at 3.02 Å). S has 4 Cu at 2.43 Å, 1 Sc at 3.18 Å and 4 Sr at 3.20 Å. The shortest Sr–Sc distance is 3.37 Å, Sr–Cu 3.41 Å, Sr–Sr 3.74 Å and Sc–Sc 3.95 Å.", "Formation energy: −2.688 eV per atom, from fcc Sr (space group Fm-3m, ferromagnetic in the lowest state that our search found in r²SCANh, unlike the real metal; the moments lower it by about 15 meV per atom), fcc Cu (space group Fm-3m), hcp Sc (space group P6_3/mmc, ferromagnetic in the lowest state that our search found in r²SCANh, unlike the real metal; the moments lower it by about 75 meV per atom), O₂ molecules and orthorhombic S₈ (space group Fddd).", "Magnetism: no moments.", "r²SCAN had relaxed the crystal to 15.33 Å³ per atom.", "Band gap (r²SCANh): 3.02 eV, direct, at Γ. On this structure r²SCAN's gap is 2.26 eV, and direct."]}, "run_times": {"this_calculation": ["r²SCAN single point, 4 runs (14 atoms): from 7 s (49 k-points, spin-polarised) to 15 s (243 k-points) on 4 vCPUs, summing to 43 s.", "r²SCAN relaxation (14 atoms, 49 k-points, 6 steps): 8 s on 4 vCPUs (AMD EPYC).", "r²SCANh relaxation (14 atoms, 25 k-points, 5 steps): 31 s on 16 vCPUs (Intel Xeon).", "r²SCAN single point with band energies, 2 runs (14 atoms, 49 k-points): 7 s (bands at 3 k-points) and 16 s (bands at 44 k-points) on 4 vCPUs (Intel Xeon).", "r²SCANh single point (14 atoms, 49 k-points): 19 s on 16 vCPUs (Intel Xeon).", "Together these used 18 vCPU-minutes."]}}